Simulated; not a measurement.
{"property": "core-level binding energies and their shifts (XPS)", "surface": "bare Ru(0001)", "species": "Cl2 (chlorine), after a reaction on the surface. It is split into 2 × Cl (bonded to the surface's Ru). Within the adsorbate 1 Cl–Cl bond opened.", "structure_from": "r²SCAN+rVV10 in our DFT code relaxed it, after a search with a learned potential. That search was for the whole adsorbate and met this product on the way, so other products may lie lower, and the barrier to it wasn't calculated. In that functional it lies at -5.68 eV from the clean slab and the free adsorbate.", "series": ["Core levels of the products of the adsorption of the halogens on bare Ru(0001), changing the halogen", "Core levels of the products of the adsorption of chlorinating gases on bare Ru(0001), changing the gas", "Core levels of the products of the adsorption of Cl2 on the close-packed faces of bare metals, changing the metal", "Core levels of the products of the adsorption of Cl2 on the metals, nitrides and oxides that meet in selective deposition, changing the surface", "Core levels of the products of the adsorption of Cl2 on Ru(0001), changing how the surface is ended"], "slab": "The slab was cut from the bulk crystal, with 4 atomic layers. The lowest 2 are held at the bulk's places. Here its cell has 64 Ru and 2 Cl in all, on 1.01 nm², which makes 0.99 of the added species per nm².", "definition": "A binding energy is the energy that takes one electron out of that atom's core shell, with the other electrons relaxed and the nuclei held, as in the main line of an X-ray photoelectron spectrum (XPS). It counts from the Fermi level. For a shift from a gas, the clean face's work function is added. A shift is this line less the other, so that a positive one is a higher binding energy. Its initial-state part is the change in the depth of the shell's Kohn–Sham level without a hole, and its final-state part is the rest, which is negative where the hole is better screened. Satellites, multiplets and vibrations are left out.", "method": "Plane-wave PAW DFT in VASP 6.6.1, in r²SCAN, RPBE and PBEsol, all on that one structure, with a cutoff of 450 eV, real-space projectors, Gaussian smearing of 0.15 eV, a shifted 3×3 mesh, and the Coulomb kernel cut off across the vacuum. The PAW files are Ru and Cl_GW. Each energy is the difference of two self-consistent total energies, with and without the hole (ΔSCF). The hole is spherical and has no spin, and the rest of the core is frozen. The runs have no spin. The electron goes to the Fermi level. Our own classical correction, for a charge and its mirror image with the calculated dipole, takes out the repulsion of the hole's periodic images. Charges are Bader's, from critic2, and count the hole's own. They're only a rough guide to a shift, since a hole makes its atom's basin swell, and the border between two atoms of one element moves easily. So a species' gain of Bader electrons overstates what the hole draws from the slab, most of all where its atom is bonded to the surface. A bond here is a distance within about 0.4 Å of the sum of two covalent radii.", "scale": "The calculation gives only differences, so each functional is made to match one measured line of each element, which no shift depends on: Cl 2p3/2 at 207.39 eV in HCl gas (as given by Beach, 1985); Ru 3d5/2 at 280 eV from the Fermi level in ruthenium (as given by the X-Ray Data Booklet).", "known_errors": "Our lab check was on faces of metals, clean and with atoms or small molecules. r²SCAN missed 19 measured shifts of the substrate's own top atoms by 0.07 eV on average, or 20% of their mean size (RPBE by 0.06 eV and PBEsol by 0.06 eV), and by 0.1 at most, and had the right sign in 15 of the 15 of 0.2 eV or more. It missed 34 binding energies by 0.20 eV on average, or 0.05% (RPBE by 0.26 eV and PBEsol by 0.27 eV), and by 0.7 at most. In a change of those from one species or surface to another it missed by 0.29 eV, or 23% of the changes' mean size. That met our own marks. On the molecules by which we chose the PAW files, r²SCAN's shifts differed on average from those of all-electron PySCF, whose whole core relaxes, by 0.09 eV for Cl (3%; 7 molecules; 0.03 eV in the final-state part alone) and 0.34 eV for Ru (5%; 3 molecules; 0.07 eV in the final-state part alone). In tests on Al, Cu or Ru, a line moved by 0.02 eV on average and 0.07 at most with the holes twice as far apart, at the same coverage (6 holes, in PBEsol); by 0.01 eV on average and 0.02 at most with a finer k-mesh (6 holes, in PBEsol); by 0.04 eV on average and 0.14 at most with a cutoff of 600 eV and exact projectors (6 holes, in r²SCAN). At the top of a tall species the holes' distance moved one by 0.11 eV. No thicker slab of a metal was tested. No shift of a surface species from a free molecule was checked against measurements, and such a one also has the error of the face's vacuum level. The lines are for this coverage, and include the field of the species in the other cells. In three PBEsol tests outside metals, a quarter of the coverage moved a line by 0.14 to 0.37 eV, or 14 to 27% of the species' change to the vacuum level. A line also depends on its structure: bonds 0.02 Å shorter moved one molecule's Hf 4f by 0.22 eV.", "substrate": {"about": "Its own lines are of a hole in a supercell of 96 atoms of the bulk crystal, at the slab's calculated lattice. The scales' crystals have lattices of their own, so even a pure metal's line can differ a little from the one that sets its scale.", "binding_energy_eV": {"Ru 3d5/2": {"r²SCAN": 279.99, "RPBE": 280.0, "PBEsol": 279.99}}, "clean_face's_work_function_eV": {"r²SCAN": 5.05, "RPBE": 4.87, "PBEsol": 5.17}, "work_function_with_the_species_in_r²SCAN_eV": 4.96}, "lines": [{"line": "Cl 2p3/2", "atom": "Cl1", "which_is": "Cl, bonded to 3 Ru of the surface", "atoms_like_it_with_itself": 2, "bond_lengths_ang": {"surface Ru": [2.47, 2.48, 2.48]}, "height_over_the_clean_face's_outermost_heavy_atom_ang": 1.9, "binding_energy_eV": {"r²SCAN": 198.84, "RPBE": 198.91, "PBEsol": 198.96}, "shifts": [{"from": "free Cl2's Cl bonded to Cl", "eV": {"r²SCAN": -4.04, "RPBE": -4.06, "PBEsol": -3.78}, "initial-state_part_in_r²SCAN_eV": -0.2, "final-state_part_in_r²SCAN_eV": -3.84}], "in_r²SCAN": {"bader_charge_without_and_with_the_hole_e": [-0.47, -0.03], "species'_gain_of_bader_electrons_with_the_hole": 0.58, "range_of_the_like_atoms'_initial-state_shifts_from_this_one_eV": [0.0, 0.05], "correction_for_the_hole's_images_already_included_eV": -0.01}}, {"line": "Ru 3d5/2", "atom": "Ru2", "which_is": "surface Ru bonded to 9 Ru, and to Cl of the species", "atoms_like_it_with_itself": 6, "bond_lengths_ang": {"Ru": "2.58 to 2.74", "species Cl": [2.47]}, "height_over_the_clean_face's_outermost_heavy_atom_ang": 0.0, "binding_energy_eV": {"r²SCAN": 279.69, "RPBE": 279.71, "PBEsol": 279.73}, "shifts": [{"from": "the substrate's own line", "eV": {"r²SCAN": -0.3, "RPBE": -0.29, "PBEsol": -0.27}, "initial-state_part_in_r²SCAN_eV": -0.24, "final-state_part_in_r²SCAN_eV": -0.06}], "in_r²SCAN": {"bader_charge_without_and_with_the_hole_e": [0.08, -0.2], "range_of_the_like_atoms'_initial-state_shifts_from_this_one_eV": [-0.07, 0.04], "correction_for_the_hole's_images_already_included_eV": 0.0}}], "agreement_of_the_functionals": {"shifts_whose_sign_they_agree_on": 2, "shifts_whose_sign_they_disagree_on": 0, "their_mean_span": "0.16 eV, or 7% of the shifts' mean size"}, "clean_face's_top_atoms'_binding_energies_in_r²SCAN_eV": ["Ru bonded to 9 Ru, 0.0 Å deep: 279.65", "Ru bonded to 12 Ru, 2.0 Å deep: 280.16"], "structure": {"about": "In Å, with z along the outward normal. The atoms with lines are numbered, and the rest of the species and the slab's nearest atoms follow.", "cell_ang": [[10.788, 0.0, 0.0], [-5.394, 9.343, 0.0], [0.0, 0.0, 19.0]], "atoms": ["Cl1 0.00 0.00 0.00", "Ru2 -1.35 -3.90 -1.92", "Cl -2.69 -3.10 0.01", "Ru -2.72 -1.57 -1.93", "Ru -1.34 0.79 -1.92", "Ru 0.03 -1.54 -1.94", "Ru 1.35 0.78 -1.93", "Ru -4.04 -3.90 -1.91", "Ru -1.34 -5.45 -3.98", "Ru 0.01 -3.13 -3.97", "Ru -2.69 -3.11 -4.01", "Ru 0.01 -6.24 -1.94", "Ru -2.69 -6.25 -1.95", "Ru 1.37 -3.91 -1.94"]}, "run_times": ["the ground state of a slab in VASP, in PBEsol and then RPBE and then r²SCAN (66 atoms): 2,007 s on 16 vCPUs (AMD EPYC).", "a core hole of a slab in VASP, in PBEsol and then RPBE and then r²SCAN, 2 runs (66 atoms): 1,458 to 1,645 s each on 16 vCPUs (AMD EPYC)."]}